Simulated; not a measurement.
{"formula": "BaUSi2O8", "space_group": "Cmcm", "property": "refractive index and optical absorption", "method": {"name": "r²SCAN by independent particles, moved to HSE06's gap, without excitons, local fields, phonons or spin–orbit coupling", "program": "dft", "known_error": "In our tests on 54 crystals with direct gaps over 1.2 eV, it missed the refractive index measured below the gap by 3% on average, while Abbe numbers were about a quarter too high, and absorption near the edge was often only half the measured."}, "notes": ["The onsets share the error of HSE06's gap.", "Coordinates of k are in the reciprocal axes of the conventional cell.", "The remaining notes are on the crystal's structure and ground state.", "Where empty 5f levels set the gap, that in r²SCAN can be far narrower than a hybrid functional's, and we haven't tested it against measurement.", "With spin–orbit coupling a gap in r²SCAN is usually too narrow, so it needn't be nearer the real one than the gap without."], "caution": "Some of these results are doubtful; see the notes after them.", "structure": {"cell": {"a": 5.693, "b": 16.42, "c": 7.656}, "sites": [["Ba", "4c", 0, 0.2901, 0.25], ["U", "4c", 0, 0.6216, 0.25], ["Si", "8f", 0, 0.0957, 0.5409], ["O", "4a", 0, 0, 0], ["O", "4c", 0, 0.5115, 0.25], ["O", "4c", 0, 0.733, 0.25], ["O", "4c", 0, 0.8935, 0.25], ["O", "16h", 0.2307, 0.1405, 0.0365]], "relaxed_in": "r²SCAN", "starting_structure": "a calculated one from the Materials Project"}, "values": {"refractive_index_at_long_wavelengths": 1.73, "electronic_permittivity": 2.99, "refractive_index_at_589_nm": 1.75, "refractive_index_at_589_nm_by_polarisation": {"along a": 1.72, "along b": 1.81, "along c": 1.72}, "birefringence_at_long_wavelengths": 0.093, "birefringence_at_589_nm": 0.092, "abbe_number": 48, "onset_of_direct_absorption_at_1_per_μm_eV": 4.97, "onset_above_band_gap_eV": 0.35, "onset_of_direct_absorption_at_10_per_μm_eV": 5.46, "direct_absorption_at_589_nm_per_μm": 0, "efficiency_of_an_ideal_solar_cell_0.5_μm_thick_by_direct_absorption_percent": 0.0}, "ground_state": {"method": "r²SCAN", "program": "dft", "energy_above_hull_meV_per_atom": 6, "magnetic_order": "none"}, "notes_on_the_results": {"notes": ["Every transition is moved up by 1.90 eV, which makes the least direct gap 4.67 eV, as in HSE06. The band gap in HSE06 is 4.62 eV, and without phonons nothing is absorbed between the two.", "The transition across r²SCAN's least direct gap, at the zone-boundary point k = (0.5, 0.5, 0), is forbidden or nearly so: its Kane energy 2|p|²/m is under 0.01 eV. No transition at that point up to 3.0 eV higher has a mean Kane energy of 1 eV.", "Some polarisation reaches 1 per μm at 4.95 eV, and at 5.33 eV all of them do, a spread of 0.39 eV. By axis, it is first reached at 4.95 eV along a, 5.33 eV along b and 5.01 eV along c.", "Up to 12 eV, the mean ε₂, smoothed, has peaks of 1.2 at 6.3 eV, 1.7 at 8.0 eV and 3.5 at 10.8 eV.", "With an empty 5f shell, the real absorption can begin far under HSE06's gap. UO₃'s begins about 1 eV under it (Wei et al., Chem. Sci. 16, 6744, 2025), and uranyl salts absorb from 2.5 eV (Skrodzki et al., Sci. Rep. 8, 11629, 2018), though our HSE06 gives UO₂F₂ a gap of 5.0 eV. If p, d or f levels of uranium form a band edge, spin–orbit coupling mixes them, which can brighten a weak or forbidden transition, though not one that parity forbids, and can shrink the spread between polarisations. r²SCAN misplaces the f levels of uranium, so the transitions from or to them are unreliable.", "Spin–orbit coupling, which is left out, narrows the least direct gap by 0.28 eV, and may move the onsets by as much.", "A uranyl group also absorbs light from about 2.5 eV (Skrodzki et al., 2018, Sci. Rep. 8, 11629), by an excitation within the group, which a band gap leaves out."]}, "run_times": {"this_property": ["HSE06 single point with band energies (24 atoms, 36 k-points, bands at 4 k-points): 2.7 min on 16 vCPUs (AMD EPYC).", "r²SCAN single point with independent-particle optics, 2 runs (24 atoms, 48 k-points): 36 s (1 k-point for the optics, 73 empty bands) and 11 min (109 empty bands) on 4 vCPUs (AMD EPYC).", "Together these used 91 vCPU-minutes."]}}